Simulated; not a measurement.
{"molecule": "GeH(SiH3)", "what": "The cross section and rate for the ionisation of hydrido(silyl)germanium by electrons, with its polarisability, in the gas", "formula": "H4GeSi", "ligands": {"SiH3": "silyl"}, "about": "Each species is calculated as one molecule in vacuum, in its lowest form found. Molecules are chosen to fill series, and some have never been made.", "series": ["The ions of MH(SiH3), in the gas", "The ions of Ge(SiH3)X, in the gas", "The ions of GeHX, in the gas", "The ions of GeHₙ(SiH3), in the gas", "The ions of GeH₂₋ₙ(SiH3)ₙ, in the gas"], "method": {"structure": "The lowest form found of the neutral, a singlet, from starts that the learned potential OrbMol-v2 proposed. It was relaxed in ωB97X-D3(BJ), in PySCF.", "cross_section": "The binary-encounter-Bethe (BEB) model of Kim and Rudd (Phys. Rev. A 50, 3954), a formula with no fitted constant, on the binding and kinetic energies of Hartree–Fock orbitals from PySCF 2.15.1. Those are in def2-TZVP. The level with the largest share (95%) of the orbital that ωB97X-D3(BJ)'s ion lacks is moved to ωB97M-V's vertical ionisation energy, as is any that lies above that, and the others keep Hartree–Fock's energies, which are often too deep. The rates depend strongly on those levels, so they're rougher than the peak. It's the total over all the ions that a collision gives, but leaves out excitation followed by autoionisation. Orbitals of like energies are listed together. Atoms beyond Ne have that basis uncontracted, and SBKJC core potentials, after Huo and Kim (Chem. Phys. Lett. 319, 576). Ionisation from those cores is left out.", "on_G₀W₀'s_levels": "The same sum, on ωB97X-D3(BJ)'s orbitals in that basis, with their binding energies from PySCF's G₀W₀ (density-fitted, by analytic continuation), and with no level moved. Each estimates a band of the photoelectron spectrum, without spin–orbit coupling, though beyond about 20 eV a real band often breaks up into satellites. Levels that DFT puts deeper than 40 eV only keep DFT's energies, and are marked so. A level's make-up is Löwdin's, in the free atoms' orbitals.", "dipole_and_polarisability": "ωB97M-V without its VV10 term, in PySCF, with all electrons in x2c-TZVPPall and diffuse functions. The polarisability is the electronic part alone, from the dipole in small static fields."}, "checks_against_measurements": ["On 13 measured peak cross sections of main-group molecules (etchants, CO2 and halides of Si, Ga, Ge and Sn), BEB on Hartree–Fock's levels is off by a mean of 1.54 Å² (20.6%), and it misses the limits that were set beforehand (20% in values, 50% in their differences, and 85% of those with the right sign). Its mean signed error is -9.8%, and its largest is 3.71 Å². Its differences between related molecules are 38% off, and 10 of the 11 that are clearly not zero have the right sign. On those 13, BEB on G₀W₀'s levels is off by 22.7%, and misses the limits too. On 7 more (alcohols, oxides of nitrogen and C2H2), which are too few to judge, the two are off by 12.5% and 20.6%, or 16.1% and 19.5% with a rough value for SiMe4.", "The rates, and the cross sections away from the peak, aren't checked.", "On 240 measured photoelectron bands up to 20 eV, of 50 small closed-shell molecules with no metal (matched in order), G₀W₀ is off by a mean of 0.24 eV (1.6%) and at most 1.0 eV, which passes the limit of 3% that was set beforehand. On 58 measured first bands of closed shells, many with heavy atoms, G₀W₀ is off by a mean of 0.15 eV (1.3%) and at most 0.5 eV, which passes the limit of 3% that was set beforehand. Radicals' aren't checked.", "On 16 measured polarisabilities (of hydrides, halides, three metallocenes and OsO4), ωB97M-V is off by a mean of 0.31 Å³ (3.6%), which passes the limit of 6% that was set beforehand, as do its trends. It had no case like this one, so this counts as unchecked."], "vertical_ionisation_energy_eV": {"ωB97M-V": 8.74, "PBE0-D3(BJ)": 8.7, "r²SCAN-D4": 8.7, "B2GP-PLYP-D3(BJ)": 8.71, "CCSD(T)": 8.85}, "Hartree–Fock_orbitals_[binding_eV,kinetic_eV,electrons]": [[8.7, 11.7, 2, "moved to the ionisation energy"], [10.9, 13.2, 2], [13.1, 14.1, 4], [17.3, 10.1, 2], [20.1, 7.5, 2]], "BEB_cross_section_Å²": {"10 eV": 0.386, "12 eV": 1.16, "15 eV": 2.71, "20 eV": 5.01, "30 eV": 7.82, "50 eV": 9.2, "70 eV": 8.98, "100 eV": 8.14, "200 eV": 5.83, "500 eV": 3.16, "1000 eV": 1.85}, "its_peak": {"eV": 54, "Å²": 9.21}, "BEB_rate_coefficient_for_Maxwellian_electrons_m³_per_s": {"kT = 2 eV": {"value": 5.7e-16, "with_the_methods'_highest_and_lowest_ionisation_energies": [5.4e-16, 5.8e-16]}, "kT = 3 eV": {"value": 3.7e-15, "with_the_methods'_highest_and_lowest_ionisation_energies": [3.6e-15, 3.8e-15]}, "kT = 5 eV": {"value": 1.9e-14, "with_the_methods'_highest_and_lowest_ionisation_energies": [1.9e-14, 2e-14]}, "kT = 10 eV": {"value": 8.3e-14, "with_the_methods'_highest_and_lowest_ionisation_energies": [8.2e-14, 8.3e-14]}}, "on_G₀W₀'s_levels": {"G₀W₀_levels_[binding_eV,kinetic_eV,electrons,make-up]": [[8.8, 12.0, 2, "57% Ge 4p"], [10.7, 13.5, 2, "40% H 1s, 38% Ge 4p"], [12.5, 14.0, 4, "56% H 1s, 38% Si 3p"], [16.2, 10.2, 2, "36% Ge 4s, 36% H 1s"], [18.3, 7.4, 2, "37% Si 3s, 29% H 1s"]], "BEB_cross_section_Å²": {"10 eV": 0.34, "12 eV": 1.14, "15 eV": 2.87, "20 eV": 5.41, "30 eV": 8.36, "50 eV": 9.73, "70 eV": 9.46, "100 eV": 8.55, "200 eV": 6.1, "500 eV": 3.3, "1000 eV": 1.93}, "its_peak": {"eV": 52, "Å²": 9.74}, "BEB_rate_coefficient_for_Maxwellian_electrons_m³_per_s": {"kT = 2 eV": 5.7e-16, "kT = 3 eV": 3.8e-15, "kT = 5 eV": 2.1e-14, "kT = 10 eV": 8.8e-14}, "agreement": "Its first level, at 8.85 eV, is 1% above ωB97M-V's vertical ionisation energy. Its peak is 6% above that on Hartree–Fock's levels, and its rate at kT = 3 eV is 4% above theirs."}, "in_ωB97M-V": {"dipole_moment_D": 0.54, "mean_polarisability_Å³": 10.4}, "atoms_in_ωB97X-D3(BJ)_Å": "Ge 0.000 0.000 0.000; H 1.383 -0.516 -0.584; Si 0.443 -1.317 1.991; H 0.536 -2.751 1.599; H 1.743 -0.914 2.594; H -0.604 -1.199 3.039", "run_times": ["ωB97X-D3(BJ) relaxations of a neutral species, with its vibrations, and its single points in four functionals and with spin–orbit coupling, and its ions at that structure, its Hartree–Fock orbitals and its dipole in small fields, in PySCF (6 atoms): 248 s on 4 vCPUs (AMD EPYC).", "a repeat of a neutral's Hartree–Fock orbitals, in PySCF (6 atoms): 12 s on 16 vCPUs (AMD EPYC).", "ωB97X-D3(BJ) single points of a neutral and its cation, with the neutral's Hartree–Fock orbitals and G0W0 levels, in PySCF (6 atoms): 31 s on 4 vCPUs (Intel Xeon)."]}